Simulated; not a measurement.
{"formula": "Ba4Mn3O10", "space_group": "Cmce", "property": "orbital make-up of the electronic states", "method": {"name": "r²SCAN+U (U = 1.7 eV on Mn), with Löwdin's projections of the states", "program": "our DFT code", "known_error": "In our tests on eleven compounds of Cr to Ni, VASP's U, which acts on other orbitals than our DFT code's, gave the d states 1 to 9 points more of the valence edge, in one made the lowest empty state another band's, and moved the d states' centre up by up to 0.4 eV and the anion's p down by up to 0.6 in the five where those were compared, while another choice of orbitals often changes a share by 10 to 60% of itself."}, "notes": ["Our DFT code projects the states on free atoms' orbitals, made orthogonal by Löwdin's method, and our own script averages over energy, so counts and shares are approximate.", "A shell's centre is the mean energy of the middle 80% of its filled states, over all its element's atoms, and its marks are the means around their 10% and 90% points. Its count includes its share of the bonds, so a formally empty shell has one too.", "What a shell has below the lowest energy that is counted, as in the 2s bands of N, O and F, is left out, so its count can be short.", "Energies are from the valence-band top, and states are counted down to −12 eV, or −17 for Ba 5p. A shell may have gaps between its marks, so its centre is a mean and needn't be a level. Weight in a distant band can pull a mark far out, and the centre too.", "The U lowers the filled states of the shell that it acts on and raises the empty ones, so these figures depend on its size.", "The shares of the highest filled and the lowest empty state are means over any states that are degenerate with them. Those within 0.3 eV can differ, since a flatter band nearby can outweigh that state.", "The rest of the states lies in shells that aren't named, such as most elements' outer s, or in no orbital, as between the atoms. Most metals' empty p shells aren't projected on, so their neighbours' counts and shares take in part of that weight.", "The empty d shell of Ba is projected on for the shares, and not for the counts.", "The d shell of Ba is wide enough to take in part of the neighbours' states, so its weight in the filled states can be too high.", "These states are calculated without spin–orbit coupling, which would split Ba 5p.", "The remaining notes are on the crystal's structure and ground state.", "In our tests on oxides, the gap in r²SCAN with a U missed measured ones by 0.5 eV on average, and was about as often too wide as too narrow.", "r²SCAN+U can choose the wrong magnetic order, or give one to a crystal that really has none."], "caution": "The crystal's structure or ground state is in some doubt; see the notes after the results.", "structure": {"cell": {"a": 5.692, "b": 13.131, "c": 12.782}, "sites": [["Ba", "8f", 0, 0.0385, 0.3587], ["Ba", "8f", 0, 0.2442, 0.111], ["Mn", "4a", 0, 0, 0], ["Mn", "8f", 0, 0.1239, 0.8472], ["O", "8e", 0.25, 0.383, 0.25], ["O", "8f", 0, 0.0331, 0.1447], ["O", "8f", 0, 0.2384, 0.3535], ["O", "16g", 0.2193, 0.1027, 0.9619]], "relaxed_in": "r²SCAN+U (U = 1.7 eV on Mn)", "starting_structure": "a calculated one from the Materials Project"}, "values": {"filled_shells": {"Ba 5p": {"electrons_per_atom": 5.9, "centre_eV": -10.57, "lower_mark_eV": -10.9, "upper_mark_eV": -9.4}, "Mn 3d": {"electrons_per_atom": 4.8, "centre_eV": -3.58, "lower_mark_eV": -5.1, "upper_mark_eV": -0.8}, "O 2p": {"electrons_per_atom": 5.1, "centre_eV": -2.05, "lower_mark_eV": -4.5, "upper_mark_eV": -0.3}}, "shares_within_0.3_eV_of_the_valence_band_top_percent": {"O 2p": 84, "Mn 3d": 10, "Ba 5d": 3, "the rest": 2}, "shares_within_0.3_eV_of_the_conduction_band_bottom_percent": {"Mn 3d": 61, "O 2p": 29, "Ba 5d": 3, "the rest": 6}, "shares_of_the_highest_filled_state_percent": {"O 2p": 77, "Mn 3d": 17, "Ba 5d": 3, "the rest": 3}, "shares_of_the_lowest_empty_state_percent": {"Mn 3d": 63, "O 2p": 30, "Ba 5d": 3, "the rest": 5}}, "ground_state": {"method": "r²SCAN+U", "program": "our DFT code", "energy_above_hull_meV_per_atom": 0, "magnetic_order": "antiferromagnetic"}, "notes_on_the_results": {"notes": ["The highest energy at which Ba 5p holds most of the states is −10.20 eV, and the next band begins 4.40 eV above that.", "The remaining notes are on the crystal's structure and ground state.", "In rougher runs, whose k-points may differ, another magnetic order has nearly the lowest one's energy, and a gap in r²SCAN+U that is about 0.3 eV narrower."]}, "run_times": {"this_property": ["Our DFT code, r²SCAN+U single point with density of states, 2 runs (34 atoms, 75 k-points, 605-point k-mesh for the density of states, spin-polarised): 3.5 to 3.8 min each on 16 vCPUs (AMD EPYC).", "Of these, the runs added for the analysis of the shells (methods run: r²SCAN+U) used 57 vCPU-minutes.", "Of these, the runs added for the analysis of the band edges (methods run: r²SCAN+U) used 61 vCPU-minutes.", "A calculation may also rest on runs that weren't added for it."]}}